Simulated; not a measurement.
{"formula": "Ba3AsP", "space_group": "P2_1/c", "property": "refractive index and optical absorption", "method": {"name": "r²SCAN+rVV10 by independent particles, moved to HSE06's gap, without excitons, local fields, phonons or spin–orbit coupling", "program": "dft", "known_error": "In our tests on 54 crystals with direct gaps over 1.2 eV, it missed the refractive index measured below the gap by 3% on average, while Abbe numbers were about a quarter too high, and absorption near the edge was often only half the measured."}, "notes": ["The onsets share the error of HSE06's gap. In our tests on 150 semiconductors to which it gave 1 to 4 eV, HSE06 missed the measured gap by 0.3 eV on average, and was up to about 1 eV too narrow in ionic ones."], "caution": "The crystal's structure or ground state is in some doubt; see the notes after the results.", "structure": {"cell": {"a": 9.278, "b": 8.899, "c": 9.068, "beta": 97.44}, "sites": [["Ba", "4e", 0.0706, 0.015, 0.231], ["Ba", "4e", 0.2888, 0.108, 0.5882], ["Ba", "4e", 0.3821, 0.6852, 0.5112], ["As", "4e", 0.0551, 0.7231, 0.0117], ["P", "4e", 0.4216, 0.0841, 0.2653]], "relaxed_in": "r²SCAN+rVV10", "starting_structure": "a calculated one from the Alexandria database"}, "values": {"refractive_index_at_long_wavelengths": 2.91, "electronic_permittivity": 8.46, "refractive_index_at_589_nm": 3.49, "refractive_index_at_589_nm_by_polarisation": {"nearly perpendicular to the ab plane": 3.21, "along b": 3.36, "at 4° from a": 3.87}, "birefringence_at_long_wavelengths": 0.088, "birefringence_at_589_nm": 0.668, "abbe_number": null, "onset_of_direct_absorption_at_1_per_μm_eV": 1.21, "onset_above_band_gap_eV": 0.2, "onset_of_direct_absorption_at_10_per_μm_eV": 1.89, "direct_absorption_at_589_nm_per_μm": 19, "efficiency_of_an_ideal_solar_cell_0.5_μm_thick_by_direct_absorption_percent": 26.6}, "ground_state": {"method": "r²SCAN+rVV10", "program": "dft", "energy_above_hull_meV_per_atom": 45, "magnetic_order": "none"}, "notes_on_the_results": {"notes": ["Every transition is moved up by 0.25 eV, which makes the least direct gap 1.01 eV, as in HSE06. That is also its band gap.", "The transition across r²SCAN+rVV10's least direct gap, at Γ, is weak: its Kane energy 2|p|²/m is 0.12 eV, as a mean over polarisations. That is summed over the 2 transitions within about 0.03 eV of the lowest. The first transition at that point whose mean Kane energy is 1 eV or more lies 1.07 eV higher.", "Some polarisation reaches 1 per μm at 1.13 eV, and at 1.31 eV all of them do, a spread of 0.18 eV. The first polarisation lies at 24° from c and the last along b, 90° apart.", "Up to 8 eV, the mean ε₂, smoothed by 0.1 eV, has a peak of 8.9 at 3.1 eV.", "Light of 589 nm lies above the direct gap, so the index there is the real part of a complex one, which we haven't tested and which can change fast with the wavelength. The mean index doesn't rise from 656 nm to 486, where it is 3.61 and 3.33, so it has no Abbe number.", "Sunlight (AM1.5G) offers 47.9 mA/cm² above the band gap of 1.01 eV, of which a film 500 nm thick on a mirror, with no reflection at its front, absorbs 40.6. With only the radiative loss of a perfect absorber with that gap, a film's efficiency would be 26.6%.", "The remaining notes are on the crystal's structure and ground state.", "At its size, the gap in r²SCAN+rVV10 is typically 20 to 40% too narrow, by our tests, and can be under half the real one."]}, "run_times": {"this_property": ["HSE06 single point with band energies (20 atoms, 16 k-points, bands at 5 k-points): 28 s on 32 vCPUs (AMD EPYC).", "r²SCAN+rVV10 single point with independent-particle optics (20 atoms, 54 k-points, 285 bands, k·p interpolation between the k-points): 77 s on 16 vCPUs (AMD EPYC).", "r²SCAN+rVV10 single point with independent-particle optics (20 atoms, 54 k-points, 1 k-point for the optics, 95 empty bands): 45 s on 16 vCPUs (AMD EPYC).", "Together these used 47 vCPU-minutes."]}}